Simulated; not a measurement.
{"formula": "C4H14N2O6S2Zn", "space_group": "C2/c", "property": "relaxed structure and formation energy", "method": {"name": "r²SCAN+rVV10", "program": "dft", "known_error": "On molecular and organic crystals with hydrogen in our tests, none with a Hubbard U, it put 14 formation energies 0.1 eV per atom below their measured enthalpies, and made volumes 5% too small, on average. Its competing phases and elements may have used any of our builds. Put on one zero, their energies agreed within 0.13 meV per atom in nine of ten, but about one magnetic run in fifty ended in another state."}, "notes": ["The hull is built from a list of measured and predicted phases of these elements, in the same method. Most of those were relaxed by a learned potential and then loosely by DFT, which in a few left the potential's cell as it was.", "The formation energy leaves out zero-point energy, which matters with so much hydrogen, and in our tests those of compounds rich in N–H bonds lay 0.06 to 0.19 eV per atom below their measured enthalpies.", "An organic compound can lie far above the hull and still keep, since its bonds change only over high barriers.", "The groups are judged by their atoms' distances, and leave out bonds to metals.", "A label such as H1 counts that element's sites, in the structure's order.", "The formation energy is relative to N₂ molecules, H₂ molecules, hcp Zn, graphite, O₂ molecules and orthorhombic S₈.", "Our list of phases has no other structure of this formula, so none was compared.", "The gap in r²SCAN+rVV10 is typically 20 to 30% too narrow, by our tests."], "structure": {"cell": {"a": 16.985, "b": 8.548, "c": 8.12, "beta": 106.96}, "sites": [["N", "8f", 0.1028, 0.1383, 0.129], ["H", "8f", 0.0606, 0.2154, 0.0526], ["H", "8f", 0.0908, 0.133, 0.2475], ["H", "8f", 0.0941, 0.0288, 0.0705], ["H", "8f", 0.1635, 0.3139, 0.9168], ["H", "8f", 0.198, 0.2952, 0.2368], ["H", "8f", 0.1939, 0.1173, 0.9069], ["H", "8f", 0.2295, 0.0993, 0.2281], ["Zn", "4e", 0, 0.5219, 0.25], ["C", "8f", 0.1889, 0.1907, 0.1562], ["C", "8f", 0.2058, 0.2233, 0.9864], ["O", "8f", 0.0214, 0.3374, 0.5766], ["O", "8f", 0.0994, 0.415, 0.379], ["O", "8f", 0.093, 0.1434, 0.4609], ["S", "8f", 0.1039, 0.308, 0.5347]], "relaxed_in": "r²SCAN+rVV10", "before_relaxation": {"source": "a measured one from the Crystallography Open Database", "space_group": "C2/c", "cell": {"a": 17.334, "b": 8.489, "c": 8.166, "beta": 106.85}, "sites": [["N", "8f", 0.1052, 0.1405, 0.1296], ["H", "8f", 0.0661, 0.19, 0.061], ["H", "8f", 0.0926, 0.133, 0.226], ["H", "8f", 0.104, 0.044, 0.09], ["H", "8f", 0.1688, 0.2632, 0.901], ["H", "8f", 0.1855, 0.3174, 0.1915], ["H", "8f", 0.2132, 0.1021, 0.9537], ["H", "8f", 0.225, 0.1512, 0.2384], ["Zn", "4e", 0, 0.5289, 0.25], ["C", "8f", 0.1855, 0.2099, 0.1513], ["C", "8f", 0.21, 0.21, 0.9901], ["O", "8f", 0.0238, 0.3308, 0.5796], ["O", "8f", 0.0957, 0.4168, 0.3796], ["O", "8f", 0.0991, 0.1472, 0.4669], ["S", "8f", 0.1037, 0.3121, 0.5349]]}}, "values": {"formation_energy_eV_per_atom": -0.648, "energy_above_hull_meV_per_atom": 144, "cohesive_energy_eV_per_atom": 4.03, "band_gap_eV": 5.11, "gap_is_direct": false, "least_direct_gap_eV": 5.13, "density_g_per_cm3": 1.86, "volume_Å3_per_atom": 9.72, "magnetic_order": "none", "covalent_groups_of_non_metals_per_formula_unit": {"C4H14N2": 1, "SO3": 2}, "dimensions_of_bonding": 1, "is_polar": false, "nearest_neighbours_Å": {"N–H": 1.04, "H–C": 1.09, "O–S": 1.52, "Zn–O": 1.94}, "neighbours": {"N": "3 H at 1.04 Å and 1 C at 1.48 Å", "H1": "1 N at 1.04 Å, facing 1 O at 1.81 Å (N–H···O 174°)", "H2 and H3": "1 N at 1.04 Å, facing 1 O at 1.72 Å (N–H···O 167 to 170°)", "H4, H5, H6 and H7": "1 C at 1.09 to 1.10 Å", "Zn": "4 O (2 at 1.94 and 2 at 1.96 Å) [ZnO₄ tetrahedron, angles 102 to 124°]", "C1": "2 H at 1.09 Å (108° apart), 1 N at 1.48 Å and 1 C at 1.51 Å (N–C–C 111°)", "C2": "2 H at 1.09 and 1.10 Å (108° apart) and 2 C at 1.51 and 1.52 Å (C–C–C 111°)", "O1 and O2": "1 S at 1.54 to 1.56 Å and 1 Zn at 1.94 to 1.96 Å (S–O–Zn 123 to 128°)", "O3": "1 S at 1.52 Å", "S": "3 O (1 at 1.52, 1 at 1.54 and 1 at 1.56 Å)"}, "lowest_mixture_of_other_formulas": [{"formula": "(NH4)2CO3·H2O", "space_group": "Pnma", "share_of_atoms": 0.293, "formation_energy_eV_per_atom": -0.855, "structure_is_from": "OQMD"}, {"formula": "H2O", "space_group": "R-3", "share_of_atoms": 0.259, "formation_energy_eV_per_atom": -1.067, "structure_is_from": "the Materials Project"}, {"formula": "(NH4)2SO4", "space_group": "Pna2_1", "share_of_atoms": 0.194, "formation_energy_eV_per_atom": -0.92, "structure_is_from": "the Materials Project"}, {"formula": "C", "share_of_atoms": 0.121}, {"formula": "ZnS", "space_group": "F-43m", "share_of_atoms": 0.069, "formation_energy_eV_per_atom": -0.973, "structure_is_from": "the Materials Project"}, {"formula": "(NH4)2S5", "space_group": "P2_1/c", "share_of_atoms": 0.065, "formation_energy_eV_per_atom": -0.3, "structure_is_from": "the Materials Project"}], "energy_above_that_mixture_meV_per_atom": 144}, "measured": ["Measured at an unlisted temperature: a = 17.334 Å, b = 8.489 Å, c = 8.166 Å and β = 106.85° (Tiwari et al., RSC Advances, 2015; COD 7223139). The relaxed volume is 1.9% smaller. In the measured cell, the relaxed fractional coordinates put every atom but H within 0.18 Å of its measured place, and every H within 0.47 Å. A measured place of H is often rough, above all where it was found with X-rays, which hardly see H and put it too near the atom that it is bonded to.", "Measured: volume 9.91 Å³/atom (296 K, diffraction)."], "notes_on_the_results": {"notes": ["DFT reaches this structure both by itself and after a learned potential has taken the relaxation's first steps. No distortion of lower symmetry was looked for, except any that an order of spins or orbitals brings, so the crystal may be unstable against one.", "Through its 4 O, Zn shares corners with 4 S. Through its 3 O, S shares corners with 2 Zn. That count leaves out N and C.", "The strongest bonds, judged by their lengths, form chains and separate C₄H₁₄N₂ groups, and the shortest contact between those is H–O at 1.72 Å. Between atoms other than H it is N–O at 2.75 Å.", "No moments survive from a start with parallel spins.", "The band gap is indirect, from a point near k = (0.27, 0, −0.35) to Γ. At their nearest, the two edges' k-points lie 0.27 Å⁻¹ apart. The least direct gap lies at Γ. Here k is in the reciprocal axes of the conventional cell."]}, "run_times": {"relaxation_and_ground_state": ["The learned potential PET-MAD, first guess at the structure, which DFT may not use (58 atoms): 22 s on 4 vCPUs (Intel Xeon).", "r²SCAN+rVV10 single point, 2 runs (58 atoms, 24 k-points, spin-polarised): 14 to 16 s each on 16 vCPUs (AMD EPYC).", "r²SCAN+rVV10 relaxation, 5 runs (58 atoms): from 10 s (15 k-points, 3 steps) to 58 s (24 k-points, 17 steps) on 16 vCPUs (AMD EPYC), summing to 2.7 min.", "r²SCAN+rVV10 single point with band energies, 2 runs (58 atoms, 24 k-points): 19 s (bands at 31 k-points) and 22 s (bands at 60 k-points) on 16 vCPUs (AMD EPYC).", "Together these used 64 vCPU-minutes."]}}